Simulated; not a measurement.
{"formula": "La2YGe2", "space_group": "C2/m", "property": "plasma frequency and Fermi velocity", "method": {"name": "r²SCAN", "program": "The DFT code and BoltzTraP2 26.3.1", "known_error": "In our tests on 28 metals, its plasma frequencies missed the measured ones by 13% in the median and were mostly too high, most of all in the magnets Fe and FeSn, at 1.7 and 2.6 times the measured."}, "notes": ["BoltzTraP2 interpolated the bands from 791 irreducible k-points. The sums over the Fermi surface are at 300 K, without spin–orbit coupling. The plasma frequency is Drude's, unscreened. All electrons are taken to have one mean free path λ, which isn't calculated. Correlations that make electrons heavier are left out.", "These are the figures of the magnetic order that is given, and can change much with that order.", "The remaining notes are on the crystal's structure and ground state.", "r²SCAN can give a metal moments that are too large, or that the real one lacks, and can choose the wrong order."], "values": {"plasma_frequency_eV": 1.1, "rms_fermi_velocity_1e5_m_per_s": 1.85, "resistivity_times_mean_free_path_1e-16_ohm_m2": 82.4, "lowest_plasma_frequency_eV": 0.68, "highest_plasma_frequency_eV": 1.46, "resistivity_times_mean_free_path_along_best_axis_1e-16_ohm_m2": 46.3, "resistivity_times_mean_free_path_along_worst_axis_1e-16_ohm_m2": 191}, "structure": {"cell": {"a": 12.872, "b": 4.457, "c": 11.248, "beta": 118.38}, "sites": [["La", "4i", 0.0196, 0, 0.1875], ["La", "4i", 0.1766, 0, 0.5961], ["Y", "4i", 0.2789, 0, 0.1305], ["Ge", "4i", 0.3838, 0, 0.9428], ["Ge", "4i", 0.4896, 0, 0.6113]], "relaxed_in": "r²SCAN", "starting_structure": "a calculated one from the Alexandria database"}, "ground_state": {"method": "r²SCAN", "program": "dft", "energy_above_hull_meV_per_atom": 96, "magnetic_order": "antiferromagnetic"}, "notes_on_the_results": {"notes": ["The plasma frequency is 1.46 eV along a, 1.01 along b and 0.68 normal to the ab plane, with a root mean square of 1.10. On their own k-mesh, these sums have 0.38 states per eV and atom at the Fermi level.", "The resistivity times λ is 46.3 × 10⁻¹⁶ Ω m² along a, 104 along b and 191 normal to the ab plane, with a harmonic mean of 82.4.", "The remaining notes are on the crystal's structure and ground state.", "Another structure of this formula, one from Alexandria in space group P4/mbm, lies 57 meV per atom below the crystal."]}, "run_times": {"this_property": ["r²SCAN single point with band energies, 8 runs (20 atoms, 192 k-points, spin-polarised): from 2.5 min (bands at 112 k-points) to 8.9 min (bands at 320 k-points) on 16 vCPUs, summing to 37 min.", "BoltzTraP2, band interpolation and Boltzmann transport, 4 runs (20 atoms, 18 bands): from 2 s (43 irreducible k-points) to 5 s (791 irreducible k-points) on 4 vCPUs (AMD EPYC), summing to 13 s.", "Together these used 9.8 vCPU-hours."]}}